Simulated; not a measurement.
{"formula": "Cs2LiYCl6", "space_group": "Fm-3m", "property": "orbital make-up of the electronic states", "method": {"name": "r²SCAN+rVV10, with Löwdin's projections of the states", "program": "our DFT code", "known_error": "In our tests on 61 crystals, our DFT code and VASP agreed within 0.05 eV on a centre and 1 point on a share nine times in ten, but another choice of orbitals often changes a share by 10 to 60% of itself, and typically moves a centre by 0.1 eV, or by 0.3 for an early metal's d and 0.7 for a metal's p."}, "notes": ["Our DFT code projects the states on free atoms' orbitals, made orthogonal by Löwdin's method, and our own script averages over energy, so counts and shares are approximate.", "A shell's centre is the mean energy of the middle 80% of its filled states, over all its element's atoms, and its marks are the means around their 10% and 90% points. Its count includes its share of the bonds, so a formally empty shell has one too.", "Energies are from the valence-band top, and states are counted down to −17 eV. A shell may have gaps between its marks, so its centre is a mean and needn't be a level. Weight in a distant band can pull a mark far out, and the centre too.", "The shares of the highest filled and the lowest empty state are means over any states that are degenerate with them. Those within 0.3 eV can differ, since a flatter band nearby can outweigh that state.", "The rest of the states lies in shells that aren't named, such as most elements' outer s, or in no orbital, as between the atoms. Most metals' empty p shells aren't projected on, so their neighbours' counts and shares take in part of that weight.", "The empty d shell of Cs isn't projected on, so the other atoms' shares take in part of that weight.", "The d shell of Y is wide enough to take in part of the neighbours' states, so its weight in the filled states can be too high.", "These states are calculated without spin–orbit coupling, which would split Cs 5p.", "The remaining notes are on the crystal's structure and ground state.", "The gap of a halide in r²SCAN+rVV10 is typically 25 to 35% too narrow, by our tests."], "values": {"filled_shells": {"Cs 5p": {"electrons_per_atom": 6.0, "centre_eV": -5.73, "lower_mark_eV": -5.8, "upper_mark_eV": -5.4}, "Y 4d": {"electrons_per_atom": 1.7, "centre_eV": null, "lower_mark_eV": null, "upper_mark_eV": -1.1}, "Cl 3p": {"electrons_per_atom": 5.6, "centre_eV": -1.09, "lower_mark_eV": -2.2, "upper_mark_eV": -0.3}}, "shares_within_0.3_eV_of_the_valence_band_top_percent": {"Cl 3p": 99, "the rest": 1}, "shares_within_0.3_eV_of_the_conduction_band_bottom_percent": {"Y 4d": 79, "Cl 3p": 10, "the rest": 11}, "shares_of_the_highest_filled_state_percent": {"Cl 3p": 100}, "shares_of_the_lowest_empty_state_percent": {"Y 4d": 75, "Cl 3p": 10, "the rest": 15}}, "structure": {"cell": {"a": 10.387}, "sites": [["Cs", "8c", 0.25, 0.25, 0.25], ["Li", "4a", 0, 0, 0], ["Y", "4b", 0.5, 0.5, 0.5], ["Cl", "24e", 0.2474, 0, 0]], "relaxed_in": "r²SCAN+rVV10", "starting_structure": "a measured one from the Crystallography Open Database"}, "ground_state": {"method": "r²SCAN+rVV10", "program": "our DFT code", "energy_above_hull_meV_per_atom": 0, "magnetic_order": "none"}, "notes_on_the_results": {"notes": ["Part of Y 4d lies far down, among the s bands, which pull its lower mark down to −13.3 eV, and can pull its centre too, which comes out at −3.30 eV, so neither is given as a value.", "The highest energy at which Cs 5p holds most of the states is −5.62 eV, and the next band begins 2.55 eV above that."]}, "run_times": {"this_property": ["Our DFT code, r²SCAN+rVV10 single point with density of states (10 atoms, 5×5×5 k-mesh, 10×10×10 k-mesh for the density of states): 10 s on 16 vCPUs (AMD EPYC)."]}}